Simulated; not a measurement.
{"formula": "TlScS2", "space_group": "R-3m", "property": "band gap", "method": {"name": "HSE06, without phonons or spin–orbit coupling, but for the values that name the coupling", "program": "dft", "known_error": "In our tests on 150 semiconductors to which it gave 1 to 4 eV, HSE06 missed the measured gap by 0.3 eV on average, and was up to about 1 eV too narrow in ionic ones."}, "notes": ["The change that spin–orbit coupling makes to the gap is from HSE06 made self-consistent with it.", "In our tests on 16 gaps under 4 eV, HSE06 with the coupling was 0.2 eV narrower than measured on average, and it can be 1 eV narrower in an ionic crystal.", "Coordinates of k are in the reciprocal axes of the conventional cell."], "structure": {"cell": {"a": 3.794, "c": 22.403}, "sites": [["Tl", "3a", 0, 0, 0], ["Sc", "3b", 0, 0, 0.5], ["S", "6c", 0, 0, 0.2296]], "relaxed_in": "r²SCAN", "starting_structure": "a calculated one from the Alexandria database"}, "values": {"band_gap_eV": 1.31, "gap_type": "indirect", "valence_top_at": "zone-boundary point k = (0, 0, 1.5)", "conduction_bottom_at": "zone-boundary point k = (0, 0.5, 1)", "least_direct_gap_eV": 2.61, "least_direct_gap_at": "zone-boundary point k = (0, 0, 1.5)", "band_gap_with_spin_orbit_eV": 1.19, "least_direct_gap_with_spin_orbit_eV": 2.58}, "measured": ["Measured on ScTlS2 (P63/mmc): band gap 1.51 eV (optical)."], "ground_state": {"method": "r²SCAN", "program": "dft", "energy_above_hull_meV_per_atom": 0, "band_gap_eV": 1.07, "band_gap_with_spin_orbit_eV": 0.94, "magnetic_order": "none"}, "run_times": {"this_property": ["HSE06 single point with band energies, 2 runs (4 atoms, bands at 2 k-points): 8 s (49 k-points) and 15 s (196 k-points) on 16 vCPUs (Intel Xeon).", "HSE06+SOC single point with band energies (4 atoms, 49 k-points, bands at 2 k-points): 35 s on 16 vCPUs (Intel Xeon).", "Together these used 15 vCPU-minutes."]}}